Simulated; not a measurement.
{"formula": "Ba2GeO4", "space_group": "P2_1/c", "property": "refractive index and optical absorption", "method": {"name": "r²SCAN by independent particles, moved to HSE06's gap, without excitons, local fields, phonons or spin–orbit coupling", "program": "dft", "known_error": "In our tests on 54 crystals with direct gaps over 1.2 eV, it missed the refractive index measured below the gap by 3% on average, while Abbe numbers were about a quarter too high, and absorption near the edge was often only half the measured."}, "notes": ["The remaining notes are on the crystal's structure and ground state.", "The gap in r²SCAN is typically 20 to 30% too narrow, by our tests."], "values": {"refractive_index_at_long_wavelengths": 1.83, "electronic_permittivity": 3.34, "refractive_index_at_589_nm": 1.85, "refractive_index_at_589_nm_by_polarisation": {"at 15° from c": 1.84, "at 43° from a": 1.85, "along b": 1.88}, "birefringence_at_long_wavelengths": 0.036, "birefringence_at_589_nm": 0.038, "abbe_number": 46, "onset_of_direct_absorption_at_1_per_μm_eV": 6.03, "onset_above_band_gap_eV": 0.21, "onset_of_direct_absorption_at_10_per_μm_eV": 6.78, "direct_absorption_at_589_nm_per_μm": 0, "efficiency_of_an_ideal_solar_cell_0.5_μm_thick_by_direct_absorption_percent": 0.0}, "measured": ["Measured on Ba2GeO4 (orthorhombic, Pnma): refractive index 1.83 (at 589 nm, least principal value).", "Measured on Ba2GeO4 (orthorhombic, Pnma): refractive index 1.87 (at 589 nm, greatest principal value)."], "structure": {"cell": {"a": 6.01, "b": 7.61, "c": 11.832, "beta": 118.13}, "sites": [["Ba", "4e", 0.0355, -0.0012, 0.3028], ["Ba", "4e", 0.3192, 0.658, 0.5793], ["Ge", "4e", 0.336, 0.2209, 0.5805], ["O", "4e", 0.1459, 0.1805, 0.1399], ["O", "4e", 0.231, 0.1826, 0.9269], ["O", "4e", 0.299, 0.5074, 0.073], ["O", "4e", 0.3457, 0.7222, 0.3249]], "relaxed_in": "r²SCAN", "starting_structure": "a calculated one from the Alexandria database"}, "ground_state": {"method": "r²SCAN", "program": "dft", "energy_above_hull_meV_per_atom": 0, "magnetic_order": "none"}, "notes_on_the_results": {"notes": ["Every transition is moved up by 0.95 eV, which makes the least direct gap 5.90 eV, as in HSE06. The band gap in HSE06 is 5.83 eV, and without phonons nothing is absorbed between the two.", "The transition across r²SCAN's least direct gap, at Γ, is allowed: its Kane energy 2|p|²/m is 1.21 eV, as a mean over polarisations. That is summed over the 2 transitions within about 0.03 eV of the lowest. Another strong transition lies only 0.12 eV higher, and isn't counted.", "Some polarisation reaches 1 per μm at 5.93 eV, and at 6.16 eV all of them do, a spread of 0.23 eV. The first polarisation lies perpendicular to the bc plane and the last along b, 90° apart.", "Up to 13 eV, the mean ε₂, smoothed, has peaks of 5.2 at 8.1 eV and 3.3 at 11.2 eV.", "The onsets share the error of HSE06's gap. In our tests on crystals other than halides to which it gave 4 to 6 eV, HSE06 missed 14 measured band gaps by 0.4 eV on average, nearly always too narrow, and 28 edges of absorption by as much, either way."]}, "run_times": {"this_property": ["HSE06 single point with band energies (28 atoms, 12 k-points, bands at 1 k-point): 29 s on 16 vCPUs (AMD EPYC).", "r²SCAN single point with independent-particle optics (28 atoms, 36 k-points, 136 empty bands): 16 min on 4 vCPUs (AMD EPYC).", "r²SCAN single point with independent-particle optics (28 atoms, 36 k-points, 1 k-point for the optics, 98 empty bands): 20 s on 16 vCPUs (AMD EPYC).", "Together these used 77 vCPU-minutes."]}}